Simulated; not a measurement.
{"formula": "Mg2Ni2Ta2O9", "space_group": "P-3c1", "property": "phonon spectrum", "method": {"name": "harmonic phonons by finite displacements in r²SCAN+U", "program": "The DFT code for the forces and phonopy 4.13 for the interpolation, with our own scripts for the force constants and sums", "known_error": "In our tests of r²SCAN on magnetic insulators, mostly with a U, the highest optical frequency at Γ, without any longitudinal shift, was typically 1% from the measured one and at worst 35% (17 crystals), and the entropy, which lacks the spins' part, up to 22% too low (4)."}, "notes": ["The force constants are from frozen waves at 4 distinct wavevectors, on a superlattice that is at least 10 Å across.", "The LO–TO splitting is from Born charges and ε∞ found by perturbation theory with PBEsol+U, on the crystal as relaxed in PBEsol+U, with a U of 6.2 eV on Ni, so the longitudinal modes and the highest frequency are less sure than the rest.", "The sums over the modes are given whether or not the crystal survives to each temperature, and leave out anharmonicity, thermal expansion and the spins' part.", "An instability between the calculated wavevectors could be missed, as could a weak one to a uniform strain.", "The Debye temperature is that of a Debye spectrum with the same mean frequency, and can lie far from the usual one, which rests on the sound waves.", "The dispersion's lines are in the reciprocal axes of the conventional cell, and run from Γ up to the wave that doubles the primitive cell. A point with * is interpolated, which is least sure for the lowest branches, and can make a real mode imaginary. At ζ = 0 the longitudinal modes have their shift for that direction.", "The values leave out spin–orbit coupling.", "The remaining notes are on the crystal's structure and ground state.", "In our tests on oxides of divalent Mn or Ni, the gap in r²SCAN with a U was mostly too narrow, by up to 1.8 eV.", "r²SCAN+U can choose the wrong magnetic order, or give one to a crystal that really has none."], "caution": "The crystal's structure or ground state is in some doubt; see the notes after the results.", "structure": {"cell": {"a": 5.145, "c": 13.957}, "sites": [["Mg", "4d", "1/3", "2/3", 0.1909], ["Ni", "4d", "1/3", "2/3", 0.4878], ["Ta", "4c", 0, 0, 0.1422], ["O", "6f", 0.2884, 0, 0.25], ["O", "12g", 0.0261, 0.3473, 0.5844]], "relaxed_in": "r²SCAN+U (U = 2.4 eV on Ni)", "starting_structure": "a calculated one from the Materials Project"}, "values": {"has_imaginary_modes": false, "highest_frequency_cm-1": 811, "optical_frequencies_at_gamma_cm-1": [71, 71, 82, 82, 115, 115, 122, 164, 178, 182, 185, 185, 186, 194, 194, 200, 215, 220, 220, 223, 223, 237, 264, 264, 271, 280, 280, 289, 289, 289, 289, 298, 306, 318, 318, 321, 321, 329, 343, 343, 354, 356, 356, 360, 360, 367, 374, 374, 388, 388, 388, 388, 393, 401, 401, 417, 417, 422, 422, 441, 445, 456, 468, 485, 485, 486, 486, 574, 585, 585, 585, 585, 613, 613, 616, 616, 640, 640, 641, 641, 642, 642, 701, 758, 796, 807, 811], "frequencies_at_zone_boundary_cm-1": {"A": [39, 39, 39, 39, 75, 75, 105, 105, 105, 105, 177, 177, 184, 184, 189, 189, 189, 189, 207, 207, 223, 223, 223, 223, 252, 252, 274, 274, 274, 274, 286, 286, 286, 286, 320, 320, 321, 321, 321, 321, 350, 350, 350, 350, 360, 360, 365, 365, 365, 365, 386, 386, 395, 395, 396, 396, 396, 396, 420, 420, 420, 420, 447, 447, 474, 474, 486, 486, 486, 486, 585, 585, 585, 585, 614, 614, 614, 614, 641, 641, 641, 641, 641, 641, 701, 701, 794, 794, 809, 809], "M": [94, 98, 101, 103, 105, 110, 115, 122, 126, 148, 150, 153, 161, 171, 177, 179, 182, 184, 190, 209, 229, 235, 235, 236, 243, 248, 262, 269, 272, 275, 280, 281, 284, 286, 298, 298, 299, 299, 312, 313, 319, 328, 336, 337, 347, 348, 360, 367, 370, 374, 384, 387, 390, 395, 397, 402, 403, 404, 419, 422, 423, 432, 436, 453, 466, 475, 497, 501, 511, 512, 540, 542, 584, 584, 589, 597, 609, 615, 627, 637, 638, 642, 682, 685, 749, 757, 768, 769, 798, 798], "L": [96, 96, 103, 103, 110, 110, 112, 112, 138, 138, 153, 153, 168, 168, 173, 173, 184, 184, 200, 200, 232, 232, 235, 235, 246, 246, 265, 265, 274, 274, 280, 280, 290, 290, 295, 295, 301, 301, 311, 311, 322, 322, 335, 335, 348, 348, 367, 367, 371, 371, 385, 385, 394, 394, 400, 400, 402, 402, 420, 420, 429, 429, 442, 442, 472, 472, 499, 499, 512, 512, 541, 541, 584, 584, 594, 594, 611, 611, 633, 633, 640, 640, 684, 684, 753, 753, 768, 768, 798, 798]}, "dispersion_cm-1": {"(ζ, 0, 0)": {"ζ = 0": [0, 0, 0, 71, 71, 82, 82, 115, 115, 122, 164, 178, 182, 185, 186, 187, 194, 195, 200, 215, 220, 220, 223, 223, 237, 264, 264, 271, 280, 280, 289, 289, 289, 298, 304, 306, 318, 321, 321, 322, 329, 343, 343, 354, 356, 356, 360, 362, 367, 374, 381, 388, 388, 388, 388, 393, 401, 411, 417, 417, 422, 441, 445, 447, 456, 468, 485, 486, 486, 532, 574, 585, 585, 585, 585, 613, 614, 616, 640, 640, 641, 641, 642, 642, 701, 758, 762, 796, 807, 811], "ζ = 1/4*": [57, 61, 80, 92, 100, 109, 109, 112, 117, 124, 169, 169, 170, 174, 175, 181, 185, 186, 201, 209, 227, 228, 234, 238, 246, 259, 264, 267, 274, 278, 280, 283, 289, 289, 298, 303, 305, 306, 318, 319, 326, 334, 341, 342, 349, 351, 355, 362, 365, 375, 375, 381, 391, 396, 401, 403, 404, 409, 415, 418, 433, 436, 444, 449, 458, 465, 491, 491, 527, 532, 546, 548, 579, 580, 592, 593, 619, 619, 621, 632, 642, 646, 660, 663, 739, 761, 764, 790, 796, 805], "ζ = 1/2": [94, 98, 101, 103, 105, 110, 115, 122, 126, 148, 150, 153, 161, 171, 177, 179, 182, 184, 190, 209, 229, 235, 235, 236, 243, 248, 262, 269, 272, 275, 280, 281, 284, 286, 298, 298, 299, 299, 312, 313, 319, 328, 336, 337, 347, 348, 360, 367, 370, 374, 384, 387, 390, 395, 397, 402, 403, 404, 419, 422, 423, 432, 436, 453, 466, 475, 497, 501, 511, 512, 540, 542, 584, 584, 589, 597, 609, 615, 627, 637, 638, 642, 682, 685, 749, 757, 768, 769, 798, 798]}, "(ζ, ζ, 0)": {"ζ = 0": [0, 0, 0, 71, 71, 82, 82, 115, 115, 122, 164, 178, 182, 185, 186, 187, 194, 195, 200, 215, 220, 220, 223, 223, 237, 264, 264, 271, 280, 280, 289, 289, 289, 298, 304, 306, 318, 321, 321, 322, 329, 343, 343, 354, 356, 356, 360, 362, 367, 374, 381, 388, 388, 388, 388, 393, 401, 411, 417, 417, 422, 441, 445, 447, 456, 468, 485, 486, 486, 532, 574, 585, 585, 585, 585, 613, 614, 616, 640, 640, 641, 641, 642, 642, 701, 758, 762, 796, 807, 811], "ζ = 1/3*": [100, 100, 102, 102, 105, 113, 130, 130, 131, 131, 144, 145, 161, 161, 168, 168, 195, 207, 210, 210, 215, 215, 217, 219, 251, 256, 256, 262, 273, 273, 279, 279, 279, 291, 291, 292, 299, 299, 316, 316, 321, 326, 349, 350, 352, 352, 368, 368, 377, 377, 383, 386, 396, 398, 399, 399, 402, 408, 417, 417, 435, 435, 451, 451, 456, 456, 500, 507, 507, 508, 510, 510, 592, 592, 597, 597, 608, 611, 632, 632, 634, 634, 722, 722, 729, 729, 767, 773, 795, 798], "ζ = 1/2": [94, 98, 101, 103, 105, 110, 115, 122, 126, 148, 150, 153, 161, 171, 177, 179, 182, 184, 190, 209, 229, 235, 235, 236, 243, 248, 262, 269, 272, 275, 280, 281, 284, 286, 298, 298, 299, 299, 312, 313, 319, 328, 336, 337, 347, 348, 360, 367, 370, 374, 384, 387, 390, 395, 397, 402, 403, 404, 419, 422, 423, 432, 436, 453, 466, 475, 497, 501, 511, 512, 540, 542, 584, 584, 589, 597, 609, 615, 627, 637, 638, 642, 682, 685, 749, 757, 768, 769, 798, 798]}, "(0, 0, ζ)": {"ζ = 0": [0, 0, 0, 71, 71, 82, 82, 115, 115, 122, 164, 178, 182, 185, 185, 187, 194, 194, 200, 215, 220, 220, 223, 223, 237, 264, 264, 272, 280, 280, 289, 289, 289, 289, 306, 318, 318, 321, 321, 329, 343, 343, 354, 356, 356, 360, 360, 367, 374, 374, 380, 388, 388, 388, 393, 396, 401, 401, 417, 417, 422, 422, 441, 456, 468, 477, 485, 485, 486, 486, 585, 585, 585, 585, 613, 613, 616, 616, 640, 640, 641, 641, 642, 642, 693, 701, 789, 796, 807, 811], "ζ = 1/4*": [20, 20, 39, 58, 58, 93, 93, 106, 113, 113, 171, 178, 182, 186, 186, 186, 192, 192, 201, 213, 221, 221, 223, 223, 241, 265, 267, 267, 279, 279, 286, 286, 288, 288, 311, 319, 319, 321, 321, 326, 346, 346, 354, 354, 356, 361, 361, 364, 370, 370, 382, 388, 391, 391, 393, 396, 399, 399, 418, 418, 421, 421, 443, 453, 471, 476, 485, 485, 486, 486, 585, 585, 585, 585, 613, 613, 616, 616, 640, 640, 641, 641, 641, 641, 696, 702, 791, 796, 808, 810], "ζ = 1/2": [39, 39, 39, 39, 75, 75, 105, 105, 105, 105, 177, 177, 184, 184, 189, 189, 189, 189, 207, 207, 223, 223, 223, 223, 252, 252, 274, 274, 274, 274, 286, 286, 286, 286, 320, 320, 321, 321, 321, 321, 350, 350, 350, 350, 360, 360, 365, 365, 365, 365, 386, 386, 395, 395, 396, 396, 396, 396, 420, 420, 420, 420, 447, 447, 474, 474, 486, 486, 486, 486, 585, 585, 585, 585, 614, 614, 614, 614, 641, 641, 641, 641, 641, 641, 701, 701, 794, 794, 809, 809]}}, "density_of_states": {"bin_width_cm-1": 50, "percent_of_modes": [0, 4, 7, 9, 7, 12, 10, 11, 10, 4, 4, 5, 7, 2, 2, 4, 1]}, "mean_frequency_cm-1": 375, "mean_frequency_by_element_cm-1": {"Mg": 331, "Ni": 215, "Ta": 181, "O": 463}, "debye_temperature_of_the_mean_frequency_K": 719, "widest_gap_cm-1": 8, "branch_groups": [{"branches": 66, "range_cm-1": [0, 477], "kinetic_energy_percent": {"O": 48, "Ni": 18, "Ta": 17, "Mg": 17}}, {"branches": 24, "range_cm-1": [485, 811], "kinetic_energy_percent": {"O": 94}}], "zero_point_energy_meV_per_atom": 69.7, "vibrational_free_energy_meV_per_atom": {"50 K": 70, "100 K": 68, "200 K": 61, "298 K": 46, "600 K": -34, "1000 K": -195}, "vibrational_entropy_J_per_K_mol_atoms": {"50 K": 0.8, "100 K": 3.6, "200 K": 10.9, "298 K": 17.6, "600 K": 32.4, "1000 K": 44.5}, "isochoric_heat_capacity_J_per_K_mol_atoms": {"50 K": 2.0, "100 K": 6.7, "200 K": 14.5, "298 K": 18.7, "600 K": 23.0, "1000 K": 24.2}, "isochoric_specific_heat_at_298_K_J_per_g_K": 0.418, "mean_on_site_force_constant_N_per_m": {"Mg": 173, "Ni": 178, "Ta": 568, "O": 230}, "rms_displacement_along_one_axis_at_298_K_Å": {"Mg": 0.072, "Ni": 0.067, "Ta": 0.056, "O": 0.072}, "rms_displacement_along_one_axis_at_0_K_Å": {"Mg": 0.049, "Ni": 0.039, "Ta": 0.027, "O": 0.052}, "rms_displacement_by_axis_at_298_K_Å": {"Mg": {"c": 0.078, "perpendicular to c": 0.068}, "Ni": {"c": 0.068, "perpendicular to c": 0.066}, "Ta": {"c": 0.052, "perpendicular to c": 0.058}, "O": {"c": 0.075, "perpendicular to c": 0.07}}}, "ground_state": {"method": "r²SCAN+U", "program": "dft", "energy_above_hull_meV_per_atom": 20, "magnetic_order": "antiferromagnetic"}, "notes_on_the_results": {"notes": ["The optical frequencies at Γ are without the shift of the longitudinal modes, which takes none above the highest.", "The zone's boundary is listed only where a wave doubles the cell. The softest mode there has 55% of its kinetic energy on Ta, 20% on O and 18% on Ni, and moves the atoms mostly perpendicular to c.", "The forces are those of its calculated antiferromagnetic order at 0 K.", "The remaining notes are on the crystal's structure and ground state.", "In rougher runs, whose k-points may differ, another magnetic order lies only 1.6 meV per Ni above the one that is given, and has a gap in r²SCAN+U that is about 0.4 eV narrower."]}, "run_times": {"this_property": ["r²SCAN+U single point, 71 runs (spin-polarised): from 24 s (30 atoms, 72 k-points) to 3.1 min (60 atoms, 36 k-points) on 16 vCPUs, summing to 94 min.", "PBEsol+U single point (30 atoms, 36 k-points, spin-polarised): 19 s on 4 vCPUs (AMD EPYC).", "PBEsol+U single point (30 atoms, 144 k-points, spin-polarised): 19 s on 16 vCPUs (AMD EPYC).", "PBEsol+U relaxation (30 atoms, 36 k-points, spin-polarised, 5 steps): 16 s on 16 vCPUs (AMD EPYC).", "PBEsol+U single point with band energies, 2 runs (30 atoms, 144 k-points, spin-polarised): 28 s (bands at 21 k-points) and 41 s (bands at 49 k-points) on 16 vCPUs.", "PBEsol+U DFPT permittivity and Born charges with their ground state (30 atoms, 36 k-points, further k-points of its own for the field's response, spin-polarised): 56 s on 16 vCPUs (AMD EPYC).", "phonopy, phonon spectrum and thermal properties from given force constants (30 atoms): 26 s on 4 vCPUs (Intel Xeon).", "phonopy, phonon density of states from given force constants (30 atoms): 10 s on 4 vCPUs (Intel Xeon).", "phonopy, phonon dispersion from given force constants (30 atoms): 2 s on 4 vCPUs (Intel Xeon).", "Together these used 26 vCPU-hours."]}}